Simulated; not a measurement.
{"formula": "Mg6Se5S", "space_group": "C2/m", "property": "point defect", "of": {"defect": "Mg vacancy", "site": ["Mg", "8j", 0.2447, 0.3375, 0.7469]}, "method": {"name": "r²SCAN supercell at one k-point, searched from several starting structures in PBEsol, corrected for its size, and set against HSE06's band edges", "program": "VASP 6.6.1, with our DFT code for the band edges and the permittivity, and pydefect 0.10.1 for the correction", "known_error": "This sort of defect wasn't checked systematically, but donors' levels deeper than 0.1 eV were 0.4 eV from measured ones on average, and anion vacancies' 0.6 eV, and localised holes were up to 0.8 eV too deep; formation energies were 0.5 eV off for Schottky and Frenkel pairs, nearly all in halides, and a like calculation of neutral oxygen vacancies was 0.8 eV off."}, "notes": ["Aligned by the mean electrostatic potential, HSE06's valence-band top lies 0.34 eV below r²SCAN's, and its conduction-band bottom 0.10 eV below r²SCAN's, whose gap is 2.54 eV with the supercell's settings. Unless it is said below, a deep level stays put while those edges move, so its depth changes by that edge's shift.", "At a charge of 0 or above, the vacancy's holes can bond the anions around it in many ways. So further starting structures brought those anions together, or moved one towards the empty site. The most promising new structures, if any, were also relaxed in r²SCAN, and count where it finds them clearly lower. A still lower one isn't ruled out.", "The remaining notes are on the crystal's structure and ground state.", "The gap in r²SCAN is typically 20 to 30% too narrow, by our tests."], "caution": "Some of these results are doubtful; see the notes after them.", "structure": {"cell": {"a": 6.65, "b": 11.519, "c": 6.648, "beta": 109.47}, "sites": [["Mg", "4i", 0.2573, 0, 0.7463], ["Mg", "8j", 0.2447, 0.3375, 0.7469], ["Se", "2a", 0, 0, 0], ["Se", "4g", 0, 0.3331, 0], ["Se", "4h", 0, 0.1669, 0.5], ["S", "2d", 0, 0.5, 0.5]], "relaxed_in": "r²SCAN", "starting_structure": "a calculated one from the Alexandria database"}, "values": {"host_band_gap_eV": 2.78, "stable_charges": [2, -1, -2], "transition_levels": [{"charges": "+2/-1", "above_valence_band_eV": 0.46, "below_conduction_band_eV": 2.31}, {"charges": "-1/-2", "above_valence_band_eV": 0.65, "below_conduction_band_eV": 2.12, "kind": "hole localised at the defect"}], "formation_energy_with_fermi_level_at_valence_band_top_eV": {"+2": 0.97, "0": 2.09, "-1": 2.36, "-2": 3.01}, "formation_energy_with_fermi_level_in_mid_gap_eV": 0.23, "growth_for_these_energies": {"favours_the_defect": "most", "chemical_potentials_from_elements_at_0_K_eV": {"Mg": -2.91}, "in_equilibrium_with": ["the phases into which the crystal would decompose, in its place", "solid MgSe from the Materials Project", "solid MgSe₂ from the Materials Project"]}, "opposite_growth": {"chemical_potentials_from_elements_at_0_K_eV": {"Mg": 0.0}, "in_equilibrium_with": ["the phases into which the crystal would decompose, in its place", "elemental Mg"], "adds_to_formation_energy_eV": 2.91}, "unpaired_electrons": {"+2": 0, "-1": 1, "-2": 0}}, "ground_state": {"method": "r²SCAN", "program": "our DFT code", "energy_above_hull_meV_per_atom": 16, "magnetic_order": "none"}, "notes_on_the_results": {"notes": ["Charges from +2 to −2 were calculated, in a supercell of 48 atoms whose images lie 10.2 Å apart. There, at one mean-value k-point, away from Γ, VASP relaxed 43 defect structures with PBEsol, and then, with r²SCAN, the best at each charge that the defect held. A relaxation stops, often at its first step in the second functional, once it is predicted to gain under 4 meV more in the first or 8 meV in the second, and that gain is counted. One that runs out of steps may have up to 50 meV left. The size correction (after Kumagai and Oba) uses a static permittivity of 17.1 to 17.2 by axis. Of two sites it is on the one that is lowest at a charge of −2, by 0.02 eV in PBEsol. Its other charges were started only there, and on another site its levels may differ.", "The level (+2/−1) takes more than one electron at once (negative U), and there the charge +1 lies at most 0.92 eV higher (as −1 with free holes) and 0 lies 0.20 eV higher. At the level (−1/−2) the hole is localised on a single Se (one with 5 Mg neighbours). Its energy is taken from the orbital that it empties, in the distorted cell with that orbital filled, since r²SCAN would spread it out, and moves with the valence-band top from r²SCAN to HSE06. In our tests holes that spread this far over their neighbours came out 0.2 to 0.3 eV too deep in a cell of the usual size.", "At a charge of −2, its nearest S (at first 2.66 Å away) moves about 0.15 Å outwards, and its 5 nearest Se (at first 2.70 to 2.77 Å away) move about 0.05 Å outwards. At a charge of +2, one Se atom nearby moves 2.3 Å, into the empty site, and then has 4 Se at 2.68 Å. At a charge of −1 the defect has the localised hole. 51% of its orbital is on one Se, with 28% in all on four more Se nearby. The first Se's 5 bonds to Mg, of 2.61 to 2.72 Å, lengthen by between 0.06 and 0.25 Å.", "At a charge of 0 it or the atoms near it can rearrange, but the best such structure that was found misses being stable by 0.20 eV where it comes nearest: its nearest S (at first 2.66 Å away) moves about 0.2 Å outwards, and its 5 nearest Se (at first 2.70 to 2.77 Å away) move by up to 0.2 Å outwards and 0.6 Å inwards, and two Se have formed a bond of 2.45 Å.", "These energies put the crystal 16 meV per atom above its competing phases of other formulas, which is within the functional's error, so it is taken as level with them, which narrows the chemical potentials' range or fixes them.", "The following capture's numbers are only for information, and aren't settled, since the carrier is loosely trapped, and in GaN such a one's emission came out 0.8 eV too low. At a charge of −1 the defect can capture an electron from the conduction-band bottom, which frees 2.13 eV. The atoms then move, by 2.0 amu^½ Å in mass-weighted distance, and give 0.52 eV to phonons, so the emission peaks at 1.61 eV. Of that relaxation, 0.23 eV is the correction for the cell's size, mostly for the ions' polarisation beyond it. The motion and its forces are only those within the cell. By the forces that set off that motion, the phonons' mean energy is 30 meV, and so the Huang–Rhys factor is 17. That makes the band 0.29 eV wide at half its height in the cold, and 0.41 eV at 300 K. The two states' parabolas cross 1.2 eV up, which is the classical barrier to capture without light. Any error in HSE06's gap passes into these energies.", "With the Fermi level less than 1.27 eV below the conduction-band bottom its energy is below zero, so it would form until it had pushed the Fermi level back.", "At a charge of +2 it has in effect become Se on Mg's site beside a vacancy of Se. No barrier to that change was calculated, so a plain vacancy may persist, with other levels. Only the nearest neighbours are listed, so longer bonds may be left out. HSE06 often makes so wide a gap too narrow, by a few tenths of an eV or, in the widest, by over 2 eV, so levels may lie further from one edge or both than is given, and one just inside the true gap may be missed. The edges' error also passes into the formation energies of charged states, and of those with a shallow or localised carrier."]}, "run_times": {"this_property": ["Our DFT code, r²SCAN single point (12 atoms, 36 k-points): 6 s on 4 vCPUs (AMD EPYC).", "Our DFT code, HSE06 single point with band energies (12 atoms, 36 k-points, bands at 2 k-points): 66 s on 16 vCPUs (AMD EPYC).", "Our DFT code, r²SCAN single point with band energies (12 atoms, 100 k-points, bands at 4 k-points): 13 s on 4 vCPUs (AMD EPYC).", "Our DFT code, r²SCAN DFPT Γ-point phonons, permittivity and Born charges with their ground state (12 atoms, 4×4×4 k-mesh, further k-points of its own for the field's response): 51 s on 16 vCPUs (AMD EPYC).", "pydefect, finite-size charge corrections, 32 runs: 2 to 4 s each on 4 vCPUs, summing to 73 s.", "Its runs, timed or not, include those on the perfect crystal, and any on an element, but not those behind its hull of competing phases."]}}